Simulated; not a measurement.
{"formula": "La2RhPd3Ge4", "space_group": "P-4m2", "property": "orbital make-up of the electronic states", "method": {"name": "r²SCAN, with Löwdin's projections of the states", "program": "our DFT code", "known_error": "In our tests on 61 crystals, our DFT code and VASP agreed within 0.05 eV on a centre and 1 point on a share nine times in ten, but another choice of orbitals often changes a share by 10 to 60% of itself, and typically moves a centre by 0.1 eV, or by 0.3 for an early metal's d and 0.7 for a metal's p."}, "notes": ["Our DFT code projects the states on free atoms' orbitals, made orthogonal by Löwdin's method, and our own script averages over energy, so counts and shares are approximate.", "A shell's centre is the mean energy of the middle 80% of its filled states, over all its element's atoms, and its marks are the means around their 10% and 90% points. Its count includes its share of the bonds, so a formally empty shell has one too.", "Energies are from the Fermi level, and states are counted down to −12 eV, or −17 for La 5d, Ge 4s and Ge 4p. A shell may have gaps between its marks, so its centre is a mean and needn't be a level. Weight in a distant band can pull a mark far out, and the centre too.", "Densities of states are of both spins, and are converged to about 5%, except beside narrow peaks and in dips. Those at the Fermi level are averaged over about 0.1 eV, so beside a steep edge they take in its tail.", "The rest of the states lies in shells that aren't named, such as most elements' outer s, or in no orbital, as between the atoms. Most metals' empty p shells aren't projected on, so their neighbours' counts and shares take in part of that weight.", "The d shell of La is wide enough to take in part of the neighbours' states, so its weight in the filled states and at the Fermi level can be too high.", "The f shell of La is empty in the free atom, so its count is mixed in from other states, and its weight in the filled states and at the Fermi level depends much on the projection."], "values": {"filled_shells": {"La 5d": {"electrons_per_atom": 2.1, "centre_eV": -2.6, "lower_mark_eV": -7.8, "upper_mark_eV": -0.3}, "La 4f": {"electrons_per_atom": 0.2, "centre_eV": -2.01, "lower_mark_eV": -5.3, "upper_mark_eV": -0.3}, "Rh 4d": {"electrons_per_atom": 8.4, "centre_eV": -2.64, "lower_mark_eV": -4.5, "upper_mark_eV": -1.1}, "Pd 4d": {"electrons_per_atom": 9.2, "centre_eV": -3.79, "lower_mark_eV": -5.2, "upper_mark_eV": -2.1}, "Ge 4s": {"electrons_per_atom": 1.4, "centre_eV": -8.89, "lower_mark_eV": -10.3, "upper_mark_eV": -3.1}, "Ge 4p": {"electrons_per_atom": 2.7, "centre_eV": -3.24, "lower_mark_eV": -5.6, "upper_mark_eV": -0.6}}, "states_at_the_fermi_level_per_eV_per_atom": 0.55, "mean_states_per_eV_per_atom_in_ranges_from_the_fermi_level": {"−1.5 to 0 eV": 0.53, "−0.3 to 0 eV": 0.58, "0 to 0.3 eV": 0.58, "0 to 1.5 eV": 0.45}, "shares_at_the_fermi_level_percent": {"Ge 4p": 30, "La 5d": 25, "Rh 4d": 18, "Pd 4d": 15, "Ge 4s": 3, "La 4f": 3, "the rest": 6}, "states_at_the_fermi_level_per_eV_per_atom_of_its_element": {"La 5d": 0.68, "La 4f": 0.076, "Rh 4d": 0.96, "Pd 4d": 0.28, "Ge 4s": 0.045, "Ge 4p": 0.42}}, "structure": {"cell": {"a": 4.344, "c": 10.201}, "sites": [["La", "2g", 0, 0.5, 0.2538], ["Rh", "1a", 0, 0, 0], ["Pd", "1b", 0.5, 0.5, 0], ["Pd", "2g", 0, 0.5, 0.6284], ["Ge", "1c", 0.5, 0.5, 0.5], ["Ge", "1d", 0, 0, 0.5], ["Ge", "2g", 0, 0.5, 0.875]], "relaxed_in": "r²SCAN", "starting_structure": "a calculated one from the Alexandria database"}, "ground_state": {"method": "r²SCAN", "program": "our DFT code", "energy_above_hull_meV_per_atom": 21, "magnetic_order": "none"}, "notes_on_the_results": {"notes": ["Within 1.5 eV of the Fermi level the density of states, per eV and atom and averaged over about 0.1 eV, is highest (0.60) at +0.15 eV. Within 1.5 eV of the Fermi level it is lowest (0.28) at the upper end of that range."]}, "run_times": {"this_property": ["Our DFT code, r²SCAN single point with density of states (10 atoms, 256 k-points, 1,575-point k-mesh for the density of states): 29 s on 16 vCPUs (AMD EPYC)."]}}